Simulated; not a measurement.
{"formula": "MgSe", "space_group": "P6_3/mmc", "property": "Seebeck coefficient against doping and temperature", "of": {"carriers": "holes"}, "method": {"name": "Boltzmann equation at a constant relaxation time, on HSE06's bands with spin–orbit coupling, as our own script fitted them to its levels and r²SCAN's", "program": "The DFT code and BoltzTraP2 26.3.1", "known_error": "In our only tests with gaps over 1 eV in r²SCAN, on three oxides and TiCoSb, whose gaps reach 2.2 eV, it fell short of all 14 measured coefficients, typically by a third."}, "notes": ["BoltzTraP2 interpolated the bands from 150 k-points that symmetry leaves distinct, and misses further points near the edges by about 2 meV.", "Each mass is that of one parabolic band with as many holes and the same conductivity or Seebeck coefficient.", "The values without an axis are for grains of all orientations side by side.", "While one sign of carrier conducts, the coefficient depends on how the relaxation time changes with energy, and not on its length. The second set of values has scattering in proportion to the density of states, which in doped crystals missed measurements by more, nearly always falling short, and sometimes had the wrong sign.", "Doping only moves the Fermi level in the static crystal's bands, which is crude at 10²¹ per cm³. Phonon drag and polarons are left out, and whether the crystal can be so doped or so heated isn't calculated.", "The remaining notes are on the crystal's structure and ground state.", "The gap in r²SCAN is typically 20 to 30% too narrow, by our tests."], "caution": "Some of these results are doubtful; see the notes after them.", "structure": {"cell": {"a": 3.846, "c": 6.416}, "sites": [["Mg", "2a", 0, 0, 0], ["Se", "2c", "1/3", "2/3", 0.25]], "relaxed_in": "r²SCAN", "starting_structure": "a calculated one from the Alexandria database"}, "values": {"net_doping_per_cm3": [1e+18, 1e+19, 1e+20, 1e+21], "seebeck_coefficient_microvolt_per_K": {"300 K": [529, 338, 179, 54], "600 K": [656, 458, 268, 106], "900 K": [718, 520, 325, 150]}, "seebeck_coefficient_with_scattering_by_density_of_states_microvolt_per_K": {"300 K": [415, 226, 102, 31], "600 K": [564, 368, 194, 62], "900 K": [637, 440, 251, 91]}, "seebeck_coefficient_by_axis_microvolt_per_K": {"a": {"300 K": [516, 325, 171, 55], "600 K": [651, 454, 265, 107], "900 K": [717, 519, 324, 152]}, "c": {"300 K": [589, 392, 205, 51], "600 K": [673, 474, 278, 101], "900 K": [721, 523, 326, 144]}}, "conductivity_over_relaxation_time_1e18_per_ohm_m_s": {"300 K": [0.024, 0.24, 2.2, 22], "600 K": [0.022, 0.22, 2.2, 22], "900 K": [0.022, 0.22, 2.2, 21]}, "conductivity_over_relaxation_time_by_axis_1e18_per_ohm_m_s": {"a": {"300 K": [0.03, 0.29, 2.5, 25], "600 K": [0.025, 0.25, 2.5, 24], "900 K": [0.025, 0.25, 2.4, 24]}, "c": {"300 K": [0.013, 0.13, 1.5, 17], "600 K": [0.016, 0.16, 1.6, 16], "900 K": [0.016, 0.16, 1.6, 16]}}, "fermi_level_below_the_valence_band_top_eV": {"300 K": [-0.09, -0.03, 0.05, 0.22], "600 K": [-0.25, -0.13, 0.0, 0.21], "900 K": [-0.43, -0.25, -0.06, 0.18]}, "conductivity_mass_in_electron_masses": {"300 K": [1.2, 1.2, 1.3, 1.3], "600 K": [1.3, 1.3, 1.3, 1.3], "900 K": [1.3, 1.3, 1.3, 1.3]}, "seebeck_mass_in_electron_masses": {"300 K": [1.3, 1.4, 1.7, 1.8], "600 K": [1.8, 1.8, 1.8, 1.9], "900 K": [1.9, 1.9, 1.9, 2.0]}, "highest_power_factor_over_relaxation_time_1e10_W_per_m_K2_s": {"300 K": 8.7, "600 K": 25, "900 K": 47}, "doping_at_that_power_factor_per_cm3": {"300 K": 3e+20, "600 K": 7e+20, "900 K": 1e+21}, "seebeck_coefficient_at_that_power_factor_microvolt_per_K": {"300 K": 110, "600 K": 128, "900 K": 150}, "gap_of_these_bands_eV": 3.21}, "ground_state": {"method": "r²SCAN", "program": "dft", "energy_above_hull_meV_per_atom": 24, "magnetic_order": "none"}, "notes_on_the_results": {"notes": ["The bands are r²SCAN's, corrected by a fit to HSE06's own levels at 58 k-points. Near the edges the fit misses a point that is left out of it by about 3 meV, on average.", "The bands have a gap of 3.21 eV, against a gap of 3.00 eV in r²SCAN with spin–orbit coupling.", "Within 0.3 eV of their top, the valence bands have maxima at Γ (one valley) and at Γ (one valley, 0.07 eV lower).", "The highest power factor is sought among the dopings of 10¹⁷ to 10²¹ per cm³ that give the coefficient the carriers' own sign, and leave the Fermi level within 0.5 eV of the gap. At 900 K it is still rising at one of those limits.", "The remaining notes are on the crystal's structure and ground state.", "The crystal lies 24 meV per atom above another structure of this formula, one from the Materials Project in space group P6_3mc.", "Another structure of this formula, a measured one (COD 9008673) in space group Fm-3m, lies 12 meV per atom below the crystal."]}, "run_times": {"this_property": ["r²SCAN+SOC single point with band energies, 5 runs (4 atoms, 144 k-points): from 8 s (bands at 7 k-points) to 19 s (bands at 56 k-points) on 4 vCPUs (Intel Xeon), summing to 67 s.", "r²SCAN+SOC single point with band energies (4 atoms, 144 k-points, bands at 114 k-points): 10 s on 16 vCPUs (Intel Xeon).", "Gaussian-process model of a hybrid's correction to the bands, 3 runs: 1 s each on 4 vCPUs (Intel Xeon), summing to 3 s.", "HSE06+SOC single point with band energies, 2 runs (4 atoms, 75 k-points, light settings): 56 s (bands at 28 k-points) and 73 s (bands at 20 k-points) on 16 vCPUs (Intel Xeon).", "BoltzTraP2, band interpolation and Boltzmann transport (4 atoms, 7 bands, 150 irreducible k-points): 6 s on 4 vCPUs (Intel Xeon).", "BoltzTraP2, band interpolation and search for valleys (4 atoms, 7 bands, 150 irreducible k-points): 3 s on 4 vCPUs (Intel Xeon).", "Together these used 42 vCPU-minutes."]}}